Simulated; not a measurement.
{"formula": "CsAgPSe3", "space_group": "P2_1/c", "property": "band gap", "method": {"name": "HSE06, without phonons or spin–orbit coupling, but for the values that name the coupling", "program": "dft", "known_error": "In our tests on 80 compounds of Cu or Ag, HSE06 missed the measured gap by 0.35 eV on average, and was usually too narrow."}, "notes": ["HSE06's band edges were sought on its k-mesh, at points where the ground state's bands lie at or near their edges, and where its own levels pointed to a narrower gap. So a place that symmetry doesn't fix is usually taken from those bands, and is only rough.", "Coordinates of k are in the reciprocal axes of the conventional cell."], "values": {"band_gap_eV": 2.41, "gap_type": "indirect", "valence_top_at": "Γ", "conduction_bottom_at": "near k = (0.22, 0, −0.67)", "least_direct_gap_eV": 2.66, "least_direct_gap_at": "near k = (0.22, 0, −0.67)", "band_gap_with_spin_orbit_eV": 2.4}, "measured": ["Measured: band gap 2.55 eV (powder, 295 K, diffuse reflectance)."], "structure": {"cell": {"a": 6.784, "b": 12.468, "c": 10.251, "beta": 125.39}, "sites": [["Cs", "4e", 0.2425, 0.1676, 0.4877], ["Ag", "4e", 0.1801, 0.561, 0.639], ["P", "4e", 0.3468, 0.5409, 0.3834], ["Se", "4e", 0.0672, 0.0829, 0.7469], ["Se", "4e", 0.2379, 0.6808, 0.457], ["Se", "4e", 0.4926, 0.5922, 0.2514]], "relaxed_in": "r²SCAN+rVV10", "starting_structure": "a calculated one from the Materials Project"}, "ground_state": {"method": "r²SCAN+rVV10", "program": "dft", "energy_above_hull_meV_per_atom": 0, "band_gap_eV": 1.81, "magnetic_order": "none"}, "notes_on_the_results": {"notes": ["The gap with spin–orbit coupling is HSE06's, less the 0.01 eV that the coupling takes from the gap in r²SCAN on this structure."]}, "run_times": {"this_property": ["HSE06 single point with band energies (24 atoms, 20 k-points, bands at 7 k-points): 50 s on 32 vCPUs (AMD EPYC).", "r²SCAN single point (24 atoms, 20 k-points): 20 s on 4 vCPUs (AMD EPYC).", "r²SCAN single point (24 atoms, 60 k-points): 18 s on 16 vCPUs (AMD EPYC).", "r²SCAN single point with band energies, 3 runs (24 atoms, 20 k-points): from 14 s (bands at 10 k-points) to 39 s (bands at 64 k-points) on 16 vCPUs (AMD EPYC), summing to 75 s.", "r²SCAN+SOC single point with band energies (24 atoms, 20 k-points, with a search for the band edges over many further k-points): 41 s on 16 vCPUs (AMD EPYC).", "Together these used 64 vCPU-minutes.", "Of these, the runs added for a study of the band edges with spin–orbit coupling (methods run: r²SCAN, r²SCAN+SOC) used 37 vCPU-minutes.", "A calculation may also rest on runs that weren't added for it."]}}